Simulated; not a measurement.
{"step": "Rh(acac)2* + O* → Rh(CH3C(O)CHC(CH2)O)(acac)* + OH*", "abbreviations": {"acac": "acetylacetonate, C5H7O2"}, "face": "Rh(211)", "about": "Part of a network of reactions for the thermal atomic layer deposition of Rh on itself. The slab was cut from the crystal at rev-vdW-DF2's lattice (a = 3.811 Å), and is 8.4 Å thick, with its lowest 50% of atoms held. It has (111) terraces three atoms wide, between (100) steps. In rev-vdW-DF2's tests of this slab with Cl, CO and an adatom, a finer k-mesh than the energies' moved an energy of adsorption by up to 0.02 eV (1.3%), a wider cell (where the site was the same) by 0.006 eV (0.4%), and more held layers by 0.03 eV (1.7%), where the percentages are of those energies' mean size. The clean slab has no moment in rev-vdW-DF2, but r²SCAN+rVV10 has a magnetic state that is 2 meV an atom lower, which isn't used.", "method": "Plane-wave PAW DFT in our DFT code. rev-vdW-DF2 made the structures and vibrations, from starts that learned potentials proposed, and r²SCAN+rVV10, optB88-vdW and RPBE are single points on those structures. optB88-vdW is close kin to rev-vdW-DF2, so their agreement shows little, and RPBE has no dispersion, so it binds large fragments too weakly. A star marks what is adsorbed. Each fragment is alone in its cell on a clean face, where a film that grows is crowded and rough. Energies are electronic, with no zero-point energy unless they say so. The slab is Rh120, with its lowest 60 atoms held, in a cell of 1.78 nm² by 25 Å, with a dipole correction. Its k-mesh is 2×2 shifted for structures and 2×2 shifted for energies, which are extrapolated from a Gaussian smearing of 0.2 eV. Each energy had a search for lower electronic states. rev-vdW-DF2's also tested for a magnet, and the other methods have spin only where it found one. Wavenumbers are with the slab held still, so by the reduced mass the stretch of a bond to one of its atoms is too low, by up to about half where that atom is much the lighter. Reactants and products are each at their lowest found, and apart, from runs that aren't among those timed here. Atoms count as bonded within 1.22 times the sum of their covalent radii plus 0.1 Å, and hollows of different stacking aren't told apart.", "search": "The learned potential PET-MAD began 18 scans and 40 guesses with the bonds half made, and refined the lowest, which it also tried at 24 other places. Another learned potential climbed from 32 copies of the lowest tops. DFT tried 3 of the lowest paths, and a lower one may exist. Moves between sites and conformers are taken to be faster than the step. One calculator jumped between all these structures, which is the likely cause of any warning on its trajectory's energy.", "known_errors": ["Against 15 barriers of small molecules on Ru, Rh, Ir and NiAl, derived from measurements (three are those of functionals that match molecular beams, one of them RPBE), the mean absolute error was 0.41 eV (46% of the mean size) in rev-vdW-DF2, 0.50 (55%) in r²SCAN+rVV10, 0.35 (39%) in optB88-vdW and 0.16 (18%) in RPBE. On average rev-vdW-DF2 put the 7 from the gas 0.56 eV (77%) too low, the 5 splittings on the surface 0.29 eV (31%) too low and the 3 recombinations 0.28 eV (22%) too high. In rev-vdW-DF2, 29 differences between them of over 0.2 eV (0.87 on average) were 58% off, and 86% had the right sign. So rev-vdW-DF2 missed our pass mark (0.2 eV and 25%, with differences under 50% off and 85% right in sign). RPBE met it. Trends between faces are barely tested. No measured case had a halogen, a precursor or a large ligand, or was on Mo or a silicide.", "In all 26 whole reactions that were checked against tabulated enthalpies (of metal halides, carbonyls and RuO₄), all four methods put the way from the gaseous precursor to the film too far uphill, by a mean 1.6 to 1.9 eV a molecule (47% to 57% of the mean size). Their spread doesn't show this error, and how it's shared among the steps is unknown.", "A random 162 steps were searched again on PET-MAD alone, about three times as hard and from another seed. In rev-vdW-DF2 its top was over 0.1 eV lower (about 14% of a typical barrier) in 24, and that much higher in 11. Only 10 of the lower ones were converged saddles that lead to the products, and those were at most 0.5 eV lower.", "As a test of the program alone, VASP made r²SCAN+rVV10 single points on the same structures for 1099 steps of smaller fragments without spin. Its barriers differed from our DFT code's by a mean 0.004 eV (0.6% of their mean size), and by at most 0.03."], "outcome": "The top is a saddle that was converged on DFT's forces, with a negative curvature along its mode. DFT relaxations from its two sides gave the structures before and after it. Those could stop at 0.05 eV/Å, so either may be a shelf and no true minimum.", "top_above_the_reactants_eV": {"rev-vdW-DF2": 1.3, "r²SCAN+rVV10": 1.22, "optB88-vdW": 1.35, "RPBE": 1.7, "range": "0.48 eV, 34% of their mean size (0.13 eV without RPBE)"}, "reaction_energy_eV": {"rev-vdW-DF2": -0.41, "r²SCAN+rVV10": -0.59, "optB88-vdW": -0.37, "RPBE": -0.14, "range": "0.45 eV, 119% of their mean size (0.22 eV without RPBE)", "signs": "agree"}, "rates": {"about": "By transition-state theory, at kT/h over the highest in free energy of the top and the two sides, with no tunnelling, diffusion or count of equivalent paths. Where two fragments meet, a constant is per site, and is to be multiplied by both coverages. The adsorbate's atoms vibrate harmonically on a rigid slab, with imaginary modes and those under 50 cm⁻¹ raised to that, which understates the entropy of what is loosely bound.", "°C": [200, 300, 400], "forward": {"rev-vdW-DF2_zero_point_change_to_the_top_eV": -0.15, "rev-vdW-DF2_prefactor_over_the_top_at_300_°C_per_s": "2.5e+12", "log10_rate_constant_per_s": {"rev-vdW-DF2": [0.2, 2.3, 3.9], "r²SCAN+rVV10": [1.0, 3.1, 4.5], "optB88-vdW": [-0.4, 1.9, 3.5], "RPBE": [-4.2, -1.3, 0.8], "range": [5.2, 4.4, 3.7], "range_without_RPBE": [1.4, 1.2, 1.0]}}, "backward": {"rev-vdW-DF2_zero_point_change_to_the_top_eV": -0.14, "rev-vdW-DF2_prefactor_over_the_top_at_300_°C_per_s": "3.5e+12", "log10_rate_constant_per_s": {"rev-vdW-DF2": [-4.2, -1.2, 0.8], "r²SCAN+rVV10": [-5.2, -2.1, 0.1], "optB88-vdW": [-4.3, -1.4, 0.7], "RPBE": [-5.6, -2.4, -0.2], "range": [1.4, 1.2, 1.0], "range_without_RPBE": [1.0, 0.9, 0.7]}}}, "in_rev-vdW-DF2": {"apart": {"Rh(acac)2*": "Rh to 5 Rh; C to 1 Rh (×4); O to 1 Rh (×2)", "O*": "O to 2 Rh", "Rh(CH3C(O)CHC(CH2)O)(acac)*": "Rh to 5 Rh; C to 1 Rh (×5); O to 1 Rh (×3)", "OH*": "O to 2 Rh"}, "along_the_path": {"before": {"eV_against_the_top_on_the_structures_mesh": -0.75, "parting_C11–H13_Å": 1.1, "forming_H13–O30_Å": 2.22, "bonded": "Rh to 5 Rh; C to 1 Rh (×5); O to 1 Rh (×3); O to 3 Rh"}, "top": {"eV_against_the_top_on_the_structures_mesh": 0.0, "parting_C11–H13_Å": 1.5, "forming_H13–O30_Å": 1.15, "bonded": "Rh to 5 Rh; C to 1 Rh (×5); O to 1 Rh (×3); O to 3 Rh"}, "after": {"eV_against_the_top_on_the_structures_mesh": -0.08, "parting_C11–H13_Å": 2.07, "forming_H13–O30_Å": 1.0, "bonded": "Rh to 5 Rh; C to 1 Rh (×5); O to 1 Rh (×3); O to 3 Rh"}}, "at_the_top": {"bonds_to_the_slab_Å": {"Rh1–Rh(s)": [2.6, 2.6, 2.65, 2.65, 2.73], "C6–Rh(s)": [2.36], "O7–Rh(s)": [2.0], "C8–Rh(s)": [2.17], "O15–Rh(s)": [2.19], "C20–Rh(s)": [2.47], "O21–Rh(s)": [2.18], "C22–Rh(s)": [2.17], "C24–Rh(s)": [2.46], "O30–Rh(s)": [2.09, 2.12, 2.14]}, "own_bonds_Å": {"C2–C6": 1.51, "C6–O7": 1.32, "C6–C8": 1.44, "C8–C10": 1.47, "C10–C11": 1.4, "Rh1–O15": 2.17, "C10–O15": 1.31, "C16–C20": 1.51, "Rh1–O21": 2.27, "C20–O21": 1.31, "C20–C22": 1.45, "C22–C24": 1.45, "C24–C25": 1.51, "Rh1–O29": 2.09, "C24–O29": 1.28, "H13–O30": 1.15}, "bader_charge_e": -1.3, "bader_charges_e": {"Rh1": 0.54, "C2": 0.02, "C6": 0.64, "O7": -1.01, "C8": -0.11, "C10": 0.67, "C11": -0.16, "O15": -1.05, "C16": 0.02, "C20": 0.66, "O21": -1.03, "C22": -0.12, "C24": 0.74, "C25": -0.01, "O29": -1.04, "O30": -0.94}, "work_function_eV": {"clean": 5.14, "with_it": 4.51}, "d_band_centre_of_the_bonded_atoms_when_clean_eV": -1.74, "largest_move_of_a_slab_atom_Å": 0.13, "wavenumbers_cm-1": "929i 22 56 63 71 84 91 99 114 123 144 151 161 165 176 177 213 221 237 239 245 263 272 296 298 321 369 376 395 404 425 443 493 515 543 559 564 618 622 637 649 822 827 865 866 878 903 919 956 966 980 983 989 994 1004 1132 1142 1144 1178 1198 1276 1305 1306 1328 1335 1340 1342 1373 1400 1402 1408 1411 1414 1415 1424 1432 1495 2905 2917 2920 2963 2976 2992 2995 3022 3024 3039 3040 3058 3115", "structure_Å": "Rh1 0.00 0.00 0.83; C2 6.42 0.79 2.50; H3 6.96 1.49 1.85; H4 6.89 -0.20 2.45; H5 6.48 1.17 3.54; C6 4.96 0.74 2.10; O7 4.35 1.90 2.01; C8 4.27 -0.52 2.17; H9 4.83 -1.33 2.64; C10 2.81 -0.74 2.19; C11 2.31 -1.90 2.80; H12 2.88 -2.32 3.64; H13 2.83 -2.87 1.78; H14 1.23 -2.04 2.82; O15 2.04 0.10 1.54; C16 -3.50 -1.80 2.83; H17 -3.55 -1.67 3.92; H18 -3.27 -2.85 2.60; H19 -4.49 -1.55 2.41; C20 -2.44 -0.88 2.28; O21 -1.23 -1.38 2.14; C22 -2.73 0.54 2.20; H23 -3.75 0.81 2.46; C24 -1.73 1.58 2.36; C25 -2.19 2.94 2.83; H26 -2.08 3.00 3.93; H27 -1.54 3.73 2.40; H28 -3.25 3.14 2.59; O29 -0.47 1.38 2.33; O30 3.31 -3.44 0.91; Rh(s) -0.15 1.36 -1.38; Rh(s) 0.41 -1.32 -1.37; Rh(s) 2.28 0.45 -0.60; Rh(s) -2.38 0.90 0.09; Rh(s) -1.79 -1.80 0.08; Rh(s) 4.74 -0.43 0.06; Rh(s) 4.15 2.24 0.04; Rh(s) 3.30 -4.88 -0.68; Rh(s) 2.80 -2.23 -0.72; Rh(s) 5.21 -3.10 0.01"}}, "notes": ["Whatever has over nine atoms other than H is in a wider cell than the rest. Each energy is taken against its own cell's clean slab."], "run_times": ["a search for a fragment's poses with the learned potential PET-MAD (149 atoms): 1,575 s on 16 vCPUs (AMD EPYC).", "a search for a step's saddles with the learned potential PET-MAD (150 atoms): 2,563 s on 16 vCPUs (Intel Xeon).", "rev-vdW-DF2 search for a saddle and its ends in our DFT code, with the learned potential PET-MAD choosing the steps (150 atoms): 2,089 s on 16 vCPUs (AMD EPYC).", "rev-vdW-DF2 relaxation of a slab in our DFT code (120 atoms): 124 s on 16 vCPUs (AMD EPYC).", "rev-vdW-DF2 single point on a slab in our DFT code, with a search for lower electronic states, 3 runs (120 to 150 atoms): 351 to 1,608 s each on 16 vCPUs (Intel Xeon).", "r²SCAN+rVV10 single point on a slab in our DFT code, with a search for lower electronic states, 2 runs (120 to 150 atoms): 295 to 786 s each on 16 vCPUs (AMD EPYC, Intel Xeon).", "optB88-vdW single point on a slab in our DFT code, with a search for lower electronic states, 2 runs (120 to 150 atoms): 85 to 188 s each on 16 vCPUs (AMD EPYC).", "RPBE single point on a slab in our DFT code, with a search for lower electronic states, 2 runs (120 to 150 atoms): 75 to 174 s each on 16 vCPUs (AMD EPYC, Intel Xeon).", "searches for saddles and their ends with a learned potential, and not DFT (150 atoms): 23 s on one shared H100.", "rev-vdW-DF2 force constants of an adsorbate by finite differences in our DFT code, 5 runs (150 atoms): 1,714 to 5,623 s each on 16 vCPUs (AMD EPYC, Intel Xeon)."]}